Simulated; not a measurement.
{"formula": "Y2TaCo2", "space_group": "Immm", "property": "magnetic moments under pressure", "method": {"name": "r²SCAN, from cells of slightly less and more volume with the shape and atoms relaxed, at 0 K", "program": "dft", "known_error": "In our tests of r²SCAN on three strongly magnetic metals, the net moment's fall with pressure was within 12% of the measured one in two of them, but three times too small in YFe₂, and in 29 crystals whose d ln m/d ln V was 1 or more, another meta-GGA found no magnetic order in half, and typically differed by a factor of two in the rest."}, "notes": ["The values leave out spin–orbit coupling.", "The remaining notes are on the crystal's structure and ground state.", "r²SCAN puts the magnetic metals Cr, Fe and Co too low in energy beside many of their compounds, so one that has been made can seem unstable, most of all where that element is among its competing phases.", "r²SCAN can give a metal moments that are too large, or that the real one lacks, and can choose the wrong order."], "values": {"log_moment_slope_with_log_volume": 6.97, "hydrostatic_bulk_modulus_GPa": 96.6}, "structure": {"cell": {"a": 3.856, "b": 5.451, "c": 9.23}, "sites": [["Y", "4i", 0, 0, 0.2952], ["Ta", "2b", 0, 0.5, 0.5], ["Co", "4g", 0, 0.2846, 0]], "relaxed_in": "r²SCAN", "starting_structure": "a guess, made by putting other elements into a known structure and scaling its cell"}, "ground_state": {"method": "r²SCAN", "program": "dft", "energy_above_hull_meV_per_atom": 100, "magnetic_order": "antiferromagnetic"}, "notes_on_the_results": {"notes": ["With 2% less and more volume (steps of 0.02 in ln V), and the shape and atoms relaxed, in the same magnetic order, the pressure changes by +2.02 and −1.85 GPa, which is a bulk modulus of 96.6 GPa. Each 1% of volume changes a by 0.39%, b by 0.21% and c by 0.40%.", "The integral of the spin density's size, which is 0.47 μB per atom, changes by −14.01% when squeezed and by +13.87% when stretched, so d ln m/d ln V is 6.97."]}, "run_times": {"this_property": ["r²SCAN relaxation in a fixed cell, 9 runs (10 atoms, 486 k-points, spin-polarised): from 61 s (1 step) to 2.1 min (3 steps) on 16 vCPUs (Intel Xeon), summing to 13 min."]}}